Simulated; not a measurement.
{"formula": "CaSe", "space_group": "Fm-3m", "property": "quasiparticle band gap", "method": {"name": "G₀W₀ from r²SCAN, without phonons or spin–orbit coupling, but for the values that name the coupling", "program": "dft", "known_error": "In our tests on 44 semiconductors without heavy atoms, none an oxide, G₀W₀ from r²SCAN missed the measured band gap by 0.15 eV on average, and was more often too wide."}, "notes": ["For the gap with spin–orbit coupling, each band edge is moved as the coupling moves it in r²SCAN.", "Excitons absorb light below this gap: by some tens of meV in a covalent semiconductor, by up to several tenths of an eV in an oxide, and by 1 to 4 eV where molecular ions or separate groups, such as NO₂⁻ or VO₄³⁻, hold them.", "The DFT code gives the quasiparticle levels, and our own scripts extrapolate them in plane waves and k-points and interpolate them onto a denser mesh of k-points."], "structure": {"cell": {"a": 5.908}, "sites": [["Ca", "4a", 0, 0, 0], ["Se", "4b", 0.5, 0.5, 0.5]], "relaxed_in": "r²SCAN+rVV10", "starting_structure": "a measured one from the Crystallography Open Database"}, "values": {"band_gap_eV": 4.0, "gap_type": "indirect", "valence_top_at": "Γ", "conduction_bottom_at": "X", "least_direct_gap_eV": 5.02, "least_direct_gap_at": "X", "numerical_error_eV": 0.06, "quasiparticle_weight_at_valence_top": 0.79, "quasiparticle_weight_at_conduction_bottom": 0.81, "gap_between_the_same_states_in_r²SCAN_eV": 2.49, "gap_between_the_same_states_with_bare_exchange_eV": 9.3, "band_gap_with_spin_orbit_eV": 3.87, "least_direct_gap_with_spin_orbit_eV": 4.91}, "measured": ["The measured band gap is 3.85 eV, an indirect gap, from Γ to X, at an unstated temperature, taken here to be of the form with space group Fm-3m (quoted by Pozhivatenko, Ukrainian Journal of Physics, 2020).", "The measured least direct gap is 4.9 eV, at an unstated temperature (quoted by Pozhivatenko, Ukrainian Journal of Physics, 2020).", "A measured gap includes the effects of vibrations and of spin–orbit coupling, which usually narrow it, and an optical one is lower again by the exciton's binding. Where the gap is indirect, a value that isn't said to be direct or indirect may be the lowest direct gap.", "Measured: band gap 3.85 eV (NaCl type, single crystal, 2 K, indirect, X conduction band to Gamma valence band).", "Measured: band gap 3.85 eV (NaCl structure, 2 K, indirect, X-Gamma).", "Measured: smallest direct gap 4.9 eV (NaCl structure, 2 K, at X)."], "ground_state": {"method": "r²SCAN+rVV10", "program": "dft", "energy_above_hull_meV_per_atom": 0, "band_gap_eV": 2.45, "magnetic_order": "none"}, "notes_on_the_results": {"notes": ["G₀W₀ starts from r²SCAN without rVV10, whose gap on this structure is 2.49 eV.", "On 128 k-points, with the screening and the empty bands cut off at 100 eV, G₀W₀'s gap is an unconverged 3.79 eV. Extrapolating the mesh, from 64 and 128 points, changes that by +0.03 eV. Extrapolating the basis, by runs with harder PAW files and cutoffs of up to 600 eV on a coarser mesh, changes it by +0.18 eV. The numerical error is about ±0.06 eV, mostly from the basis."]}, "run_times": {"this_property": ["G₀W₀@r²SCAN quasiparticle energies with their ground state, 6 runs (2 atoms): from 4 s (4×4×4 k-mesh, 130 bands, 100 eV screening cutoff) to 29 s (2×2×2 k-mesh, 1,734 bands, 600 eV screening cutoff) on 4 vCPUs (AMD EPYC), summing to 63 s.", "r²SCAN single point, 2 runs (2 atoms): 4 s (6×6×6 k-mesh) and 4 s (9×9×9 k-mesh) on 4 vCPUs (AMD EPYC).", "r²SCAN single point with band energies, 2 runs (2 atoms, 6×6×6 k-mesh): 4 s (bands at 46 k-points) and 4 s (bands at 6 k-points) on 4 vCPUs (AMD EPYC).", "r²SCAN+SOC single point with band energies (2 atoms, 6×6×6 k-mesh, with a search for the band edges over many further k-points): 6 s on 4 vCPUs (AMD EPYC).", "Together these used 5.7 vCPU-minutes."]}}